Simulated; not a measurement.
{"formula": "Cs2CuPS4", "space_group": "Fddd", "property": "orbital make-up of the electronic states", "method": {"name": "r²SCAN+rVV10, with Löwdin's projections of the states", "program": "our DFT code", "known_error": "In our tests on 61 crystals, our DFT code and VASP agreed within 0.05 eV on a centre and 1 point on a share nine times in ten, but another choice of orbitals often changes a share by 10 to 60% of itself, and typically moves a centre by 0.1 eV, or by 0.3 for an early metal's d and 0.7 for a metal's p."}, "notes": ["Our DFT code projects the states on free atoms' orbitals, made orthogonal by Löwdin's method, and our own script averages over energy, so counts and shares are approximate.", "A shell's centre is the mean energy of the middle 80% of its filled states, over all its element's atoms, and its marks are the means around their 10% and 90% points. Its count includes its share of the bonds, so a formally empty shell has one too.", "Energies are from the valence-band top, and states are counted down to −12 eV, or −17 for Cs 5p, P 3p and S 3p. A shell may have gaps between its marks, so its centre is a mean and needn't be a level. Weight in a distant band can pull a mark far out, and the centre too.", "The shares of the highest filled and the lowest empty state are means over any states that are degenerate with them. Those within 0.3 eV can differ, since a flatter band nearby can outweigh that state.", "The empty d shell of Cs isn't projected on, so the other atoms' shares take in part of that weight.", "These states are calculated without spin–orbit coupling, which would split Cs 5p.", "The remaining notes are on the crystal's structure and ground state.", "r²SCAN+rVV10 puts Cu's and Ag's filled d levels too high, so such a compound's gap is typically 0.6 to 1.1 eV too narrow, and can close."], "caution": "Some of these results are doubtful; see the notes after them.", "structure": {"origin_choice": 2, "cell": {"a": 5.829, "b": 13.001, "c": 24.031}, "sites": [["Cs", "16g", 0.125, 0.125, 0.3002], ["Cu", "8a", 0.125, 0.125, 0.125], ["P", "8b", 0.125, 0.125, 0.625], ["S", "32h", 0.0885, 0.2863, 0.8266]], "relaxed_in": "r²SCAN+rVV10", "starting_structure": "a calculated one from the Alexandria database"}, "values": {"filled_shells": {"Cs 5p": {"electrons_per_atom": 6.0, "centre_eV": -8.9, "lower_mark_eV": -9.3, "upper_mark_eV": -8.5}, "Cu 3d": {"electrons_per_atom": 9.8, "centre_eV": -1.42, "lower_mark_eV": -3.1, "upper_mark_eV": -0.3}, "P 3p": {"electrons_per_atom": 2.8, "centre_eV": null, "lower_mark_eV": null, "upper_mark_eV": -5.7}, "S 3p": {"electrons_per_atom": 4.8, "centre_eV": -3.3, "lower_mark_eV": -6.6, "upper_mark_eV": -0.8}}, "shares_within_0.3_eV_of_the_valence_band_top_percent": {"Cu 3d": 51, "S 3p": 45, "the rest": 4}, "shares_within_0.3_eV_of_the_conduction_band_bottom_percent": {"S 3p": 45, "Cu 3d": 1, "P 3p": 1, "the rest": 53}, "shares_of_the_highest_filled_state_percent": {"S 3p": 52, "Cu 3d": 45, "P 3p": 1, "the rest": 2}, "shares_of_the_lowest_empty_state_percent": {"S 3p": 45, "Cu 3d": 1, "the rest": 54}}, "ground_state": {"method": "r²SCAN+rVV10", "program": "our DFT code", "energy_above_hull_meV_per_atom": 43, "magnetic_order": "none"}, "notes_on_the_results": {"notes": ["Part of P 3p lies far down, among the s bands, which pull its lower mark down to −13.8 eV, and can pull its centre too, which comes out at −8.60 eV, so neither is given as a value.", "The highest energy at which Cs 5p holds most of the states is −8.38 eV, with no empty range between that and the next filled states.", "The rest of the states lies in shells that aren't named, such as most elements' outer s, or in no orbital, as between the atoms. At the conduction-band bottom it is so large that the named shells are a poor description. Most metals' empty p shells aren't projected on, so their neighbours' counts and shares take in part of that weight."]}, "run_times": {"this_property": ["Our DFT code, r²SCAN+rVV10 single point with density of states (16 atoms, 5×5×5 k-mesh, 11×11×11 k-mesh for the density of states): 78 s on 16 vCPUs (Intel Xeon)."]}}